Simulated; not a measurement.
{"formula": "Gd6H2C3O", "space_group": "C2/m", "property": "Mössbauer parameters", "of": {"nucleus": "155Gd"}, "method": {"name": "r²SCAN", "program": "dft", "known_error": "In our tests its isomer shifts missed 17 measured ones by 0.02 mm/s on average, of a range of 0.7."}, "notes": ["The parameters are for atoms at rest. Velocities are for the γ ray of 86.5 keV. The coupling is eQVzz, for the ground level's tabulated quadrupole moment Q of +1270 mb (Stone, IAEA, INDC(NDS)-0833, 2021). A site's number counts its element's sites in the structure's order.", "The isomer shift is against a source in SmPd₃, from the density at the nucleus by a straight line that is fitted to the measured shifts of 17 sites. Thirteen of those sites are in closely related silicides, and none is in an oxide. In our tests on three metals, Vzz was 0.4 to 1.6 times the measured one.", "Spin–orbit coupling is left out, which can move the gradients at and beside Gd. In our tests it moved some heavy elements' by next to nothing, and Bi's in Bi₂Se₃ by over half.", "The gradients are those of the magnetic state, whose order, uneven filling of the orbitals or slight distortion can give a site a gradient or an asymmetry that the structure's symmetry forbids.", "Where the asymmetry is near 1, the signs and Vzz's axis say little.", "The remaining notes are on the crystal's structure and ground state.", "r²SCAN can choose the wrong magnetic order in a metal."], "structure": {"cell": {"a": 15.512, "b": 3.624, "c": 7.181, "beta": 102.21}, "sites": [["Gd", "4i", 0.1638, 0, 0.0959], ["Gd", "4i", 0.1665, 0, 0.5679], ["Gd", "4i", 0.4955, 0, 0.7511], ["H", "4i", 0.3366, 0, 0.1765], ["C", "2a", 0, 0, 0], ["C", "4i", 0.3341, 0, 0.6662], ["O", "2c", 0, 0, 0.5]], "relaxed_in": "r²SCAN", "starting_structure": "a guess, made by putting other elements into another crystal's structure, and relaxing or resizing it with learned potentials"}, "values": {"sites": {"Gd1": {"isomer_shift_mm_per_s": 0.31, "quadrupole_coupling_mm_per_s": 2.94, "Vzz_1e21_V_per_m2": 6.68, "asymmetry": 0.02, "Vzz_axis": "at 57° to its shortest bond (to C)"}, "Gd2": {"isomer_shift_mm_per_s": 0.35, "quadrupole_coupling_mm_per_s": 4.37, "Vzz_1e21_V_per_m2": 9.92, "asymmetry": 0.99}, "Gd3": {"isomer_shift_mm_per_s": 0.39, "quadrupole_coupling_mm_per_s": 4.06, "Vzz_1e21_V_per_m2": 9.22, "asymmetry": 0.33, "Vzz_axis": "at 29° to its shortest bond (to C)"}}, "mean_isomer_shift_mm_per_s": 0.35}, "ground_state": {"method": "r²SCAN", "program": "dft", "energy_above_hull_meV_per_atom": 9, "magnetic_order": "ferromagnetic"}, "notes_on_the_results": {"notes": ["At Gd2 the asymmetry is so near 1 that the quadrupole coupling and Vzz have no sign.", "No hyperfine field is given, since in our tests at Eu and Gd its contact part was 3 to 8 times the whole measured field."]}, "run_times": {"this_property": ["r²SCAN single point with electric field gradients, 2 runs (12 atoms, spin-polarised): 72 s (972 k-points) and 80 s (540 k-points) on 16 vCPUs."]}}